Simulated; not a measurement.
{"formula": "Rb2Mn3Se4", "space_group": "Ibam", "property": "band gap", "method": {"name": "HSE06, without phonons or spin–orbit coupling", "program": "dft", "known_error": "In our tests on eight chalcogenides of divalent manganese, HSE06 missed the measured gap by 0.3 eV on average, and was about 1 eV too narrow in the one oxide."}, "notes": ["Excitations within a partly filled d shell can absorb light far below this gap.", "Coordinates of k are in the reciprocal axes of the conventional cell.", "The remaining notes are on the crystal's structure and ground state.", "r²SCAN+rVV10 can choose the wrong magnetic order, or give one to a crystal that really has none."], "structure": {"cell": {"a": 5.946, "b": 11.679, "c": 14.033}, "sites": [["Rb", "8j", 0.2346, 0.3782, 0], ["Mn", "4a", 0, 0, 0.25], ["Mn", "8g", 0, 0.2601, 0.25], ["Se", "16k", 0.2309, 0.1308, 0.1451]], "relaxed_in": "r²SCAN+rVV10", "starting_structure": "a calculated one from the Materials Project"}, "values": {"band_gap_eV": 3.28, "gap_type": "indirect", "valence_top_at": "zone-boundary point k = (0.5, 0, 0.5)", "conduction_bottom_at": "zone-boundary point k = (0, 0, 1)", "least_direct_gap_eV": 3.34, "least_direct_gap_at": "Γ"}, "ground_state": {"method": "r²SCAN+rVV10", "program": "dft", "energy_above_hull_meV_per_atom": 0, "band_gap_eV": 2.21, "magnetic_order": "antiferromagnetic"}, "run_times": {"this_property": ["HSE06 single point with band energies (18 atoms, 24 k-points, bands at 4 k-points, spin-polarised): 3.5 min on 16 vCPUs (AMD EPYC)."]}}